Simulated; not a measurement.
{"formula": "CeBr3Cl", "space_group": "C2/m", "property": "band gap under pressure", "method": {"name": "r²SCAN+rVV10, from cells of slightly less and more volume with the shape and atoms relaxed, at 0 K", "program": "dft", "known_error": "In our tests of r²SCAN on nine mostly stiff crystals without moments, the gap's dE/d ln V was on average 1.0 eV from the measured one and its dE/dP 7 meV per GPa, though a soft crystal's error per GPa can be many times that."}, "notes": ["Its molecules, chains or layers are only weakly bound to one another, so the modulus, and any slope per GPa, is rough."], "caution": "Some of these results are doubtful; see the notes after them.", "structure": {"cell": {"a": 10.827, "b": 8.85, "c": 6.864, "beta": 97.58}, "sites": [["Ce", "4i", 0.1928, 0, 0.4427], ["Br", "4i", 0.3304, 0, 0.1497], ["Br", "8j", 0.1312, 0.3071, 0.3213], ["Cl", "4i", 0.0569, 0, 0.7448]], "relaxed_in": "r²SCAN+rVV10", "starting_structure": "a calculated one, made by putting other elements into a structure from the Materials Project or the Crystallography Open Database and relaxing it with the learned potential PET-OMat"}, "values": {"gap_slope_with_pressure_meV_per_GPa": -41.8, "gap_slope_with_log_volume_eV": 0.55, "least_direct_gap_slope_with_log_volume_eV": 0.65, "hydrostatic_bulk_modulus_GPa": 13.3}, "ground_state": {"method": "r²SCAN+rVV10", "program": "dft", "energy_above_hull_meV_per_atom": 39, "band_gap_eV": 1.01, "magnetic_order": "none"}, "notes_on_the_results": {"notes": ["With 2% less and more volume (steps of 0.02 in ln V), and the shape and atoms relaxed, the pressure changes by +0.29 and −0.24 GPa, which is a bulk modulus of 13.3 GPa. Each 1% of volume changes a by 0.11%, b by 0.12% and c by 0.69%, and the angles too.", "The r²SCAN+rVV10 gap changes by −14 meV when squeezed and by +9 meV when stretched, so dE/d ln V is 0.55 eV and dE/dP is −41.8 meV per GPa.", "The least direct gap changes by −15 meV when squeezed and by +11 meV when stretched, so its dE/d ln V is 0.65 eV and its dE/dP is −49.1 meV per GPa.", "Its elastic constants didn't settle whether the structure is mechanically stable, and these results are for it with its symmetry kept.", "A slope of under 1 eV in the volume is within the method's error, so even its sign is unsure.", "The remaining notes are on the crystal's structure and ground state.", "At its size, the gap in r²SCAN+rVV10 is typically 20 to 40% too narrow, by our tests, and can be under half the real one."]}, "run_times": {"this_property": ["r²SCAN+rVV10 relaxation in a fixed cell, 9 runs (10 atoms, 147 k-points): from 7 s (3 steps) to 24 s (4 steps) on 16 vCPUs, summing to 2.5 min.", "r²SCAN+rVV10 single point with band energies, 3 runs (10 atoms, 30 k-points): from 6 s to 10 s (both of those: bands at 62 k-points) on 16 vCPUs (Intel Xeon), summing to 24 s.", "Together these used 46 vCPU-minutes."]}}